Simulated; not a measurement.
{"material": "ZrSSe (Se–Zr–S from the bottom) on ZrSSe (S–Zr–Se from the bottom), antiparallel", "series": ["One layer on ZrSSe (S–Zr–Se from the bottom), antiparallel, on a common lattice: the upper layer changes", "ZrSSe (Se–Zr–S from the bottom) on one layer, antiparallel, on a common lattice: the lower layer changes", "Bilayers of one compound, octahedral (T), in which one layer is the mirror image of the other: the compound changes"], "method": "Plane-wave PAW DFT in VASP, with static nuclei and a dipole correction, for a free-standing stack. It's relaxed in r²SCAN+rVV10 at 380 eV and 12×12 k-points, and again in each of rev-vdW-DF2, optB86b-vdW and LDA, on that method's own lattice. The lattice is the lone layer's. HSE06-D3(BJ) gives single points on the r²SCAN+rVV10 structures, at 350 eV and 9×9 k-points. Levels are generalised Kohn–Sham ones, on the mesh and the lines of symmetry, or for HSE06 on its mesh and at the main method's edges and valleys. Spin–orbit coupling is left out unless it's named, and starts with spin were tried in r²SCAN+rVV10. Each layer's type of structure is assumed, and it may never have been made in that form. The whole upper layer is shifted along the cell's long diagonal, and at each shift only its mean place in the plane is held. Each stacking keeps its symmetry, which in the hollows is threefold. Barriers and stresses are read from a Fourier series through those energies and slopes. Real bilayers switch by moving their walls, so the barrier gives no coercive field. The FFT grids are set by hand, so that compared runs share them, and VASP warns wherever one is under its accurate size.", "definitions": "In the eclipsed stacking the facing anions lie over each other, and the hollow ones are a third and two thirds of the cell's long diagonal from it. A stacking's letters are its planes' sites from the bottom, with capitals for the anions and a space between layers. Two layers are parallel if the sites run the same way from the first plane of each to its second. The binding energy is against the layers alone on the same lattice, per area of one interface, and a spacing is between the facing planes of atoms. The potential's step is the electrostatic potential in the vacuum above less that below, and so is positive where the dipole points up. An electron's vacuum level is that much higher below than above. The polarisation is the dipole per area, which is ε₀ times the step. The moved electrons are those that cross the middle of a gap as the layers are put together.", "known_errors": ["Against measurements, r²SCAN+rVV10's mean absolute error, as a share of their mean, is 16% for the steps of BN's and four dichalcogenides' parallel stacks of 2 to 6 layers (chiefly Wang et al., arXiv:2108.07659, and Cao et al., arXiv:2407.20303; 14 values, mostly too low; 18% in changes between like cases, with 13 of 16 the right way; mark met); 2.8% for a BN bilayer's steps up to 1.7 GPa (arXiv:2609.30491; 5 values, mostly too high; 13% in changes between like cases, with 10 of 10 the right way; mark met); 6% for the splittings at K between the layers of WSe₂ (2 values; 36% in changes between like cases, with 1 of 1 the right way; mark met); 7% for bilayers' shear modes (10 values, mostly too low; 29% in changes between like cases, with 4 of 4 the right way; mark met); 6% for their breathing modes (7 values, mostly too low; 48% in changes between like cases, with 5 of 5 the right way; mark met); 51% for a shear wall's width in WS₂ (Weston et al., arXiv:1911.12664, who don't define it; 1 value, too high; mark missed); 0.3% for hexagonal layers' lattice constants, against their bulk crystals' (11 values, mostly too high; 2.2% in changes between like cases, with 53 of 53 the right way; mark met); 1.6% for the distances between layers' middles, against their bulk crystals' (13 values, mostly too high; 3.4% in changes between like cases, with 67 of 67 the right way; mark met). The marks are our own, and were set beforehand.", "Barriers and binding energies weren't checked against measurements. In an early sample of these bilayers, the bridge's energy differs from the RPA's by 6% (40 cases, and 30% at worst) in r²SCAN+rVV10, and by 77% (40 cases, mostly above, and 124% at worst) in HSE06-D3(BJ). Neither the RPA nor HSE06-D3(BJ) has its own spacings, on which that energy depends steeply.", "The LDA has no long-range dispersion. Its binding energies in an early sample of bilayers differ from r²SCAN+rVV10's by 34% (144 cases, mostly below, and 50% at worst).", "In an early sample, Quantum ESPRESSO differs from VASP by 7% (47 cases, mostly below, and at worst −9.9 against +1.9 mV) in the step, and 11% (56 cases, mostly below, and 18% at worst) in the bridge's energy. Each such percentage is the sum of the differences' sizes over the sum of the values'. A later case can differ by more than the sample's worst.", "A Janus layer's own step differs between the codes through Quantum ESPRESSO's potentials, which were made for PBE. In one MoSSe layer its step is 11% under VASP's with PseudoDojo's and 5% over with SG15's, while harder potentials move VASP's by under 2%.", "Band edges and gaps weren't checked against measurements. These methods' gaps, HSE06's included, are usually under a free layer's quasiparticle gap."], "layers_from_the_bottom": [{"layer": "ZrSSe (S–Zr–Se from the bottom)", "structure": "octahedral (T)", "r²SCAN+rVV10": {"own_lattice_constant_A": 3.733, "strain_percent": 0.0, "size_of_its_own_step_V": 0.072}}, {"layer": "ZrSSe (Se–Zr–S from the bottom)", "structure": "octahedral (T)", "r²SCAN+rVV10": {"own_lattice_constant_A": 3.733, "strain_percent": 0.0, "size_of_its_own_step_V": 0.072}}], "symmetry": "The two hollow stackings are each other's mirror images, with the same energy and opposite dipoles. So only the first is listed, and the bridge and the eclipsed stacking have no vertical dipole.", "lattice_constant_A": {"r²SCAN+rVV10": 3.733, "rev-vdW-DF2": 3.713, "optB86b-vdW": 3.708, "LDA": 3.657}, "binding_energy_in_the_lower_hollow_meV_per_A2": {"r²SCAN+rVV10": 16.57, "LDA": 12.62}, "stackings": {"first hollow": {"sites": "AbC AcB", "spacing_A": {"r²SCAN+rVV10": 3.168, "rev-vdW-DF2": 3.068, "optB86b-vdW": 3.074, "LDA": 2.921}, "potential's_step_mV": {"r²SCAN+rVV10": 71.2, "rev-vdW-DF2": 93.9, "optB86b-vdW": 92.8, "LDA": 127.7, "HSE06-D3(BJ)": 62.4}, "upward_force_left_on_the_upper_layer_eV_per_A_per_cell": {"HSE06-D3(BJ)": -0.128}, "electrons_moved_up_1e12_per_cm2": {"r²SCAN+rVV10": [-1.67]}, "rise_of_the_mean_potential_at_the_atoms_between_the_layers_mV": {"r²SCAN+rVV10": 60.1, "rev-vdW-DF2": 79.7, "rev-vdW-DF2 with spin–orbit coupling": 79.3, "optB86b-vdW": 78.9, "LDA": 105.6, "HSE06": 52.4}, "shear_mode_of_rigid_layers_per_cm": {"r²SCAN+rVV10": 15.2, "optB86b-vdW": 15.8, "LDA": 16.5}, "breathing_mode_of_rigid_layers_per_cm": {"r²SCAN+rVV10": 33.9, "rev-vdW-DF2": 35.5, "optB86b-vdW": 35.2, "LDA": 38.4}, "gap_eV": {"r²SCAN+rVV10": 0.993, "rev-vdW-DF2": 0.554, "rev-vdW-DF2 with spin–orbit coupling": 0.44, "optB86b-vdW": 0.549, "LDA": 0.362, "HSE06": 1.401}, "valence_and_conduction_edges_against_the_vacuum_above_eV": {"r²SCAN+rVV10": [-6.129, -5.136], "rev-vdW-DF2": [-5.89, -5.337], "rev-vdW-DF2 with spin–orbit coupling": [-5.777, -5.337], "optB86b-vdW": [-5.853, -5.304], "LDA": [-5.76, -5.398], "HSE06": [-6.36, -4.958]}, "their_places": {"r²SCAN+rVV10": ["Γ, with 76% and 24% on the layers from the bottom", "M, with 1% and 99% on the layers from the bottom"], "rev-vdW-DF2 with spin–orbit coupling": ["Γ, with 77% and 23% on the layers from the bottom", "M, with 1% and 99% on the layers from the bottom"], "HSE06": ["Γ, with 72% and 28% on the layers from the bottom", "M, with 2% and 98% on the layers from the bottom"]}}, "bridge": {"sites": "midway between the hollows", "energy_over_the_first_hollow_meV_per_cell": {"r²SCAN+rVV10": 13.24, "LDA": 14.14, "HSE06-D3(BJ)": 21.64}, "spacing_A": {"r²SCAN+rVV10": 3.255, "LDA": 3.014}, "upward_force_left_on_the_upper_layer_eV_per_A_per_cell": {"HSE06-D3(BJ)": -0.122}}, "eclipsed": {"sites": "AbC CbA", "energy_over_the_first_hollow_meV_per_cell": {"r²SCAN+rVV10": 69.6, "LDA": 66.86, "HSE06-D3(BJ)": 116.14}, "spacing_A": {"r²SCAN+rVV10": 3.716, "rev-vdW-DF2": 3.604, "optB86b-vdW": 3.607, "LDA": 3.48}, "upward_force_left_on_the_upper_layer_eV_per_A_per_cell": {"HSE06-D3(BJ)": -0.107}}}, "sliding_between_the_hollows": {"change_in_the_step_from_the_first_to_the_second_mV": {"r²SCAN+rVV10": -142.5, "rev-vdW-DF2": -187.7, "optB86b-vdW": -185.6, "LDA": -255.4, "HSE06-D3(BJ)": -124.8}, "half_the_change_in_polarisation_pC_per_m": {"r²SCAN+rVV10": 0.631, "rev-vdW-DF2": 0.831, "optB86b-vdW": 0.822, "LDA": 1.131, "HSE06-D3(BJ)": 0.553}, "methods_agree_on_that_change's_sign": "yes", "barrier_from_the_lower_hollow_meV_per_cell": {"r²SCAN+rVV10": 13.24, "LDA": 14.14}, "barrier_from_the_lower_hollow_meV_per_A2": {"r²SCAN+rVV10": 1.097, "LDA": 1.221}, "largest_shear_stress_out_of_the_lower_hollow_MPa": {"r²SCAN+rVV10": 256.0, "LDA": 294.0}}, "lone_wall_between_opposite_domains": {"model": "These are worked out from each method's sliding curve and the layer's stiffness, by the continuum Frenkel–Kontorova model of two flat sheets that share the strain, and not from a cell with a wall in it. A shear wall runs along the slip, and a tensile one across it. The width is the slip over its steepest gradient.", "layer's_C11_and_C12_N_per_m": {"r²SCAN+rVV10": [77.6, 15.5], "rev-vdW-DF2": [71.9, 14.2], "optB86b-vdW": [72.4, 14.6], "LDA": [74.7, 15.0]}, "shear_wall's_energy_eV_per_nm": {"r²SCAN+rVV10": 0.662, "optB86b-vdW": 0.654, "LDA": 0.676}, "shear_wall's_width_nm": {"r²SCAN+rVV10": 4.53, "optB86b-vdW": 4.22, "LDA": 4.13}, "tensile_wall's_energy_eV_per_nm": {"r²SCAN+rVV10": 1.046, "optB86b-vdW": 1.035, "LDA": 1.069}, "tensile_wall's_width_nm": {"r²SCAN+rVV10": 7.16, "optB86b-vdW": 6.67, "LDA": 6.53}}, "r²SCAN+rVV10_along_the_long_diagonal": {"shift_from_the_eclipsed_stacking_A": [0.0, 1.078, 2.155, 2.694, 3.233], "energy_meV_per_cell": [69.6, 42.21, 0.0, 7.49, 13.24], "spacing_A": [3.716, 3.472, 3.168, 3.219, 3.255], "potential's_step_mV": [0.0, 15.0, 71.2, 48.0, 0.0]}, "r²SCAN+rVV10_structure_in_the_first_hollow": {"cell_A": [[3.2329, -1.8665, 0.0], [3.2329, 1.8665, 0.0], [0.0, 0.0, 24.0]], "fractional_positions": {"S": "0.0000 0.0000 0.3086; 0.3333 0.3333 0.6914", "Zr": "0.3333 0.3333 0.3665; 0.6667 0.6667 0.6336", "Se": "0.6667 0.6667 0.4340; 0.0000 0.0000 0.5660"}}, "run_times": ["r²SCAN+rVV10 relaxation in VASP, 7 runs (3 to 6 atoms): 83 to 427 s each on 8 vCPUs (AMD EPYC, Intel Xeon).", "r²SCAN+rVV10 relaxation in VASP, 4 runs (6 atoms): 179 to 322 s each on 16 vCPUs (AMD EPYC).", "r²SCAN+rVV10 single point and bands in VASP (6 atoms): 144 s on 16 vCPUs (Intel Xeon).", "r²SCAN+rVV10 single points in VASP (6 atoms): 631 s on 8 vCPUs (AMD EPYC).", "rev-vdW-DF2 relaxation in VASP, 9 runs (3 to 6 atoms): 39 to 466 s each on 8 vCPUs (AMD EPYC, Intel Xeon).", "rev-vdW-DF2 single point and bands in VASP (6 atoms): 91 s on 8 vCPUs (AMD EPYC).", "rev-vdW-DF2 single point and bands with spin–orbit coupling in VASP (6 atoms): 562 s on 16 vCPUs (AMD EPYC).", "rev-vdW-DF2 single points in VASP (6 atoms): 151 s on 8 vCPUs (AMD EPYC).", "optB86b-vdW relaxation in VASP, 9 runs (3 to 6 atoms): 27 to 418 s each on 8 vCPUs (AMD EPYC, Intel Xeon).", "optB86b-vdW single point and bands in VASP (6 atoms): 130 s on 8 vCPUs (AMD EPYC).", "optB86b-vdW single points in VASP (6 atoms): 275 s on 8 vCPUs (Intel Xeon).", "LDA relaxation in VASP, 9 runs (3 to 6 atoms): 19 to 355 s each on 8 vCPUs (AMD EPYC, Intel Xeon).", "LDA single point and bands in VASP (6 atoms): 70 s on 8 vCPUs (AMD EPYC).", "LDA single points in VASP (6 atoms): 146 s on 8 vCPUs (AMD EPYC).", "HSE06-D3(BJ) single point in VASP, 3 runs (6 atoms): 542 to 1,444 s each on 32 vCPUs (AMD EPYC).", "r²SCAN+rVV10 single points with spin in VASP (6 atoms): 386 s on 8 vCPUs (AMD EPYC).", "r²SCAN+rVV10 single points of the layers, together and alone, in VASP (6 atoms): 202 s on 8 vCPUs (AMD EPYC)."]}